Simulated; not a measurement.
{"formula": "NiCu2Al3", "space_group": "P4/mmm", "property": "orbital make-up of the electronic states", "method": {"name": "r²SCAN, with Löwdin's projections of the states", "program": "our DFT code", "known_error": "In our tests on 61 crystals, our DFT code and VASP agreed within 0.05 eV on a centre and 1 point on a share nine times in ten, but another choice of orbitals often changes a share by 10 to 60% of itself, and typically moves a centre by 0.1 eV, or by 0.3 for an early metal's d and 0.7 for a metal's p."}, "notes": ["Our DFT code projects the states on free atoms' orbitals, made orthogonal by Löwdin's method, and our own script averages over energy, so counts and shares are approximate.", "A shell's centre is the mean energy of the middle 80% of its filled states, over all its element's atoms, and its marks are the means around their 10% and 90% points. Its count includes its share of the bonds, so a formally empty shell has one too.", "Energies are from the Fermi level, and states are counted down to −12 eV, or −17 for Al 3p. A shell may have gaps between its marks, so its centre is a mean and needn't be a level. Weight in a distant band can pull a mark far out, and the centre too.", "Densities of states are of both spins, and are converged to about 5%, except beside narrow peaks and in dips. Those at the Fermi level are averaged over about 0.1 eV, so beside a steep edge they take in its tail.", "The rest of the states lies in shells that aren't named, such as most elements' outer s, or in no orbital, as between the atoms. Most metals' empty p shells aren't projected on, so their neighbours' counts and shares take in part of that weight."], "values": {"filled_shells": {"Ni 3d": {"electrons_per_atom": 9.0, "centre_eV": -2.64, "lower_mark_eV": -4.2, "upper_mark_eV": -1.3}, "Cu 3d": {"electrons_per_atom": 9.7, "centre_eV": -4.5, "lower_mark_eV": -5.7, "upper_mark_eV": -3.3}, "Al 3p": {"electrons_per_atom": 2.5, "centre_eV": -4.8, "lower_mark_eV": -9.0, "upper_mark_eV": -1.2}}, "states_at_the_fermi_level_per_eV_per_atom": 0.2, "mean_states_per_eV_per_atom_in_ranges_from_the_fermi_level": {"−1.5 to 0 eV": 0.31, "−0.3 to 0 eV": 0.21, "0 to 0.3 eV": 0.19, "0 to 1.5 eV": 0.28}, "shares_at_the_fermi_level_percent": {"Al 3p": 45, "Ni 3d": 20, "Cu 3d": 8, "the rest": 28}, "states_at_the_fermi_level_per_eV_per_atom_of_its_element": {"Ni 3d": 0.24, "Cu 3d": 0.047, "Al 3p": 0.18}}, "structure": {"cell": {"a": 2.922, "c": 8.767}, "sites": [["Ni", "1a", 0, 0, 0], ["Cu", "2g", 0, 0, 0.3303], ["Al", "1d", 0.5, 0.5, 0.5], ["Al", "2h", 0.5, 0.5, 0.1569]], "relaxed_in": "r²SCAN", "starting_structure": "a calculated one from the Alexandria database"}, "ground_state": {"method": "r²SCAN", "program": "our DFT code", "energy_above_hull_meV_per_atom": 38, "magnetic_order": "none"}, "notes_on_the_results": {"notes": ["Within 1.5 eV of the Fermi level the density of states, per eV and atom and averaged over about 0.1 eV, is highest (0.45) at −1.15 eV. Within 1.5 eV of the Fermi level it is lowest (0.19) at +0.35 eV."]}, "run_times": {"this_property": ["Our DFT code, r²SCAN single point with density of states (6 atoms, 576 k-points, 3,872-point k-mesh for the density of states): 37 s on 4 vCPUs (Intel Xeon)."]}}